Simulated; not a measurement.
{"formula": "CdSbP", "space_group": "C2", "property": "point defect", "of": {"defect": "P vacancy"}, "method": {"name": "DD-RSH-CAM supercell at one k-point, with the atoms held where r²SCAN+rVV10 left them after a search in PBEsol, and corrected for its size", "program": "VASP 6.6.1, with our DFT code for the band gap and the permittivities, and pydefect 0.10.1 for the correction"}, "notes": ["Charges from +3 to −1 were calculated, in a supercell of 48 atoms whose images lie 11.5 Å apart. There, at one mean-value k-point, away from Γ, VASP relaxed 14 defect structures with PBEsol, and then, with r²SCAN+rVV10, the best at each charge that the defect held. A relaxation stops, often at its first step in the second functional, once it is predicted to gain under 4 meV more in the first or 8 meV in the second, and that gain is counted. One that runs out of steps may have up to 50 meV left. The size correction (after Kumagai and Oba) uses a static permittivity of 19 to 24 by axis.", "VASP then ran DD-RSH-CAM on three of the defect's structures and on the perfect cell, with the atoms held. Those are the states that were stable in r²SCAN or might become so, and the hybrid hasn't tested any other charge. The valence-band top is the perfect cell's highest level, moved by r²SCAN's step from its k-point to the true top, and the gap of 0.7 eV is DD-RSH-CAM's by our DFT code. These values leave out spin–orbit coupling, which hardly changes the ground state's gap. DD-RSH-CAM's share of exact exchange falls from 100% at short range to 6% at long range, which is the inverse of the crystal's electronic permittivity, and is half way between at 0.4 Å.", "Only the nearest neighbours are listed, so longer bonds may be left out.", "A shallow level's depth isn't the hybrid's own, since the model takes its mass and permittivity from the study in r²SCAN."], "caution": "The crystal's structure or ground state is in some doubt; see the notes after the results.", "values": {"host_band_gap_eV": 0.65, "stable_charges": [1, 0], "transition_levels": [{"charges": "+1/0", "above_valence_band_eV": 0.65, "below_conduction_band_eV": 0.0, "kind": "shallow donor"}]}, "structure": {"cell": {"a": 4.75, "b": 11.494, "c": 6.212, "beta": 111.72}, "sites": [["Cd", "2a", 0, 0, 0], ["Cd", "2b", 0, 0.3053, 0.5], ["Sb", "4c", 0.0273, 0.6653, 0.7815], ["P", "4c", 0.1934, 0.358, 0.1681]], "relaxed_in": "r²SCAN+rVV10", "starting_structure": "a calculated one from the Alexandria database"}, "ground_state": {"method": "r²SCAN+rVV10", "program": "our DFT code", "energy_above_hull_meV_per_atom": 64, "magnetic_order": "none"}, "repeats": [{"of": "the study of a defect in DD-RSH-CAM", "report": ["Our DFT code repeated one DD-RSH-CAM run for each charge that counts, on the structure that was picked from VASP's runs, with its own PAW files. Counting from the valence-band top, it has (+1/0) shallow, under 0.01 eV from the conduction-band bottom by a hydrogen-like model (shallow, under 0.01 eV from the conduction-band bottom by a hydrogen-like model). VASP's values are in brackets. Any hydrogen-like estimate comes from our DFT code's own mass. The gap, the step from the supercell's k-point to the true valence-band top and the permittivity weren't repeated. Our DFT code's orbitals weren't examined, so VASP's runs decide which states count. A shallow level is a hydrogen-like estimate, and the search for a deeper state wasn't repeated.", "VASP finds no acceptor level, and the states that our DFT code repeated give none."], "run_times": {"this_calculation": ["Our DFT code, DD-RSH-CAM single point, 4 runs (1 k-point): from 4.8 min (47 atoms, charged cell) to 14 min (47 atoms, spin-polarised) on 16 vCPUs (Intel Xeon), summing to 32 min.", "pydefect, finite-size charge corrections, 2 runs: 3 s each on 4 vCPUs (AMD EPYC).", "Our DFT code, r²SCAN+rVV10 single point with band energies (6 atoms, 180 k-points, bands at 26 k-points): 20 s on 4 vCPUs (Intel Xeon).", "Together these used 8.4 vCPU-hours."]}}], "notes_on_the_results": {"notes": ["As the Fermi level rises through the gap, the defect's charge goes from +1 to 0. (+1/0) is shallow: no deeper state of its electron was found, and a hydrogen-like model with a calculated band mass of 0.24 free-electron masses binds it by under 0.01 eV. No negative state was found to be stable in the gap (though the crossing (+1/−1) lies only 0.35 eV inside the conduction band).", "Counting from the valence-band top, the study from r²SCAN+rVV10's energies, in HSE06's gap of 0.7 eV, has (+1/0) shallow, under 0.01 eV from the conduction-band bottom by a hydrogen-like model.", "At a charge of +1, one Sb atom nearby moves 1.0 Å towards the site, and then has 1 P at 2.62 Å, 1 Sb at 2.87 Å and 2 Cd at 2.98 to 3.11 Å.", "The remaining notes are on the crystal's structure and ground state.", "In r²SCAN+rVV10, a gap as narrow as this crystal's is often half the real one, or less."], "on_the_method": {"known_error": "This sort of defect wasn't checked systematically, but donors' levels deeper than 0.1 eV were 0.4 eV from measured ones on average, and anion vacancies' 0.2 eV."}}, "run_times": {"this_property": ["Our DFT code, r²SCAN DFPT permittivity and Born charges with their ground state (6 atoms, 160 k-points, 1,089-point k-mesh for the density and further k-points of its own for the field's response): 2.4 min on 16 vCPUs (Intel Xeon).", "Our DFT code, RPA@r²SCAN dielectric matrix at one q-point with its ground state (6 atoms, 3 k-points, 657 empty bands, 150 eV screening cutoff): 13 s on 16 vCPUs (Intel Xeon).", "Our DFT code, DD-RSH-CAM single point (6 atoms, 108 k-points): 71 s on 16 vCPUs (Intel Xeon).", "Our DFT code, DD-RSH-CAM's screened stand-in single point with band energies (6 atoms, 108 k-points, bands at 7 k-points): 72 s on 16 vCPUs (AMD EPYC).", "Our DFT code, r²SCAN single point, 2 runs (6 atoms): 9 s (60 k-points) and 45 s (240 k-points) on 4 vCPUs.", "Our DFT code, r²SCAN single point with band energies, 4 runs (6 atoms, 160 k-points): from 8 s (bands at 20 k-points) to 34 s (bands at 244 k-points) on 4 vCPUs (Intel Xeon), summing to 75 s.", "Our DFT code, HSE06 single point with band energies (6 atoms, 108 k-points, bands at 7 k-points): 2.8 min on 16 vCPUs (Intel Xeon).", "Our DFT code, r²SCAN single point with band energies (6 atoms, 180 k-points, bands at 4 k-points): 12 s on 4 vCPUs (Intel Xeon).", "Our DFT code, r²SCAN DFPT Γ-point phonons, permittivity and Born charges with their ground state (6 atoms, 160 k-points, 1,089-point k-mesh for the density and further k-points of its own for the field's response): 6.4 min on 16 vCPUs (Intel Xeon).", "pydefect, finite-size charge corrections, 15 runs: 2 to 3 s each on 4 vCPUs, summing to 32 s.", "Its runs, timed or not, include those on the perfect crystal, and the semilocal search for the defect's structures."]}}